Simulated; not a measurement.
{"formula": "Y2Co", "space_group": "Pnma", "property": "electric field gradients and quadrupole couplings", "method": {"name": "r²SCAN", "program": "dft", "known_error": "In our tests on 74 crystals, none a known magnet or with a U, 83 quadrupole couplings lay typically 10% from the measured ones, but small ones can be far off, and in four salts with nearly degenerate d orbitals Fe's Mössbauer splittings were mostly 1.6 to 3 times too large."}, "notes": ["The gradients are for atoms at rest. Vzz is the tensor's principal value of largest size. A coupling is the size of eQVzz/h, for the isotope's tabulated quadrupole moment Q (Stone, IAEA, INDC(NDS)-0833, 2021). A site's number counts its element's sites in the structure's order.", "The gradients are those of the magnetic state, whose order, uneven filling of the orbitals or slight distortion can give a site a gradient or an asymmetry that the structure's symmetry forbids. Where it makes a site's atoms differ, the largest is given. An NQR line leaves out the hyperfine field of that order, which would split it.", "The remaining notes are on the crystal's structure and ground state.", "r²SCAN puts the magnetic metals Cr, Fe and Co too low in energy beside many of their compounds, so one that has been made can seem unstable, most of all where that element is among its competing phases.", "r²SCAN can give a metal moments that are too large, or that the real one lacks, and can choose the wrong order."], "caution": "Some of these results are doubtful; see the notes after them.", "values": {"sites": {"Y1": {"Vzz_1e21_V_per_m2": 2.94, "asymmetry": 0.28}, "Y2": {"Vzz_1e21_V_per_m2": 1.31, "asymmetry": 0.97}, "Co": {"Vzz_1e21_V_per_m2": -4.2, "asymmetry": 0.17, "Vzz_axis": "along b", "isotope": "59Co", "quadrupole_coupling_size_MHz": 42.7, "highest_NQR_line_MHz": 9.12}}}, "structure": {"cell": {"a": 6.903, "b": 4.791, "c": 8.491}, "sites": [["Y", "4c", 0.0135, 0.25, 0.1643], ["Y", "4c", 0.1404, 0.25, 0.5873], ["Co", "4c", 0.239, 0.25, 0.9158]], "relaxed_in": "r²SCAN", "starting_structure": "a calculated one from the Alexandria database"}, "ground_state": {"method": "r²SCAN", "program": "dft", "energy_above_hull_meV_per_atom": 118, "magnetic_order": "antiferromagnetic"}, "notes_on_the_results": {"notes": ["By Löwdin's projections, Co's d orbitals hold 7.95 electrons, and dxy + dx²−y² − (dxz + dyz)/2 − dz² is 0.00, with z along the axis of Vzz. These counts move charge from anions to cations, so they compare only between sites with like neighbours, and to about 0.03 electron. A positive imbalance makes Vzz more positive, but uneven p orbitals, which aren't counted, often outweigh it.", "At Y1 and Y2, a coarser mesh of k-points may change the gradient by up to a quarter, or by 0.04 × 10²¹ V/m² where it is small.", "Where the asymmetry is near 1, Vzz's sign and axis say little.", "The remaining notes are on the crystal's structure and ground state.", "Another structure of this formula, one from Alexandria in space group C2/m, lies 93 meV per atom below the crystal."]}, "run_times": {"this_property": ["r²SCAN single point with electric field gradients, 2 runs (12 atoms, spin-polarised): 2.4 min (320 k-points) and 5.6 min (700 k-points) on 16 vCPUs (Intel Xeon).", "r²SCAN single point (12 atoms, 320 k-points, spin-polarised): 3.9 min on 16 vCPUs (Intel Xeon).", "Together these used 3.2 vCPU-hours."]}}